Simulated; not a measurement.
{"formula": "ZrSnSe3", "space_group": "C2/m", "property": "Mössbauer parameters", "of": {"nucleus": "119Sn"}, "method": {"name": "r²SCAN+rVV10", "program": "dft", "known_error": "In our tests its isomer shifts missed 27 measured ones by 0.12 mm/s on average, and its splittings were typically a quarter off, and too large for tin(II)."}, "notes": ["The parameters are for atoms at rest. Velocities are for the γ ray of 23.87 keV. The splitting has the sign of eQVzz, for the excited level's tabulated quadrupole moment Q of −132 mb (Stone, IAEA, INDC(NDS)-0833, 2021).", "The isomer shift is against CaSnO₃ or SnO₂, from the density at the nucleus by a straight line that is fitted to the measured shifts of 27 sites. How well it ranks similar crystals hasn't been tested.", "Spin–orbit coupling is left out, which can move the gradients at and beside Sn. In our tests it moved some heavy elements' by next to nothing, and Bi's in Bi₂Se₃ by over half."], "caution": "The crystal's structure or ground state is in some doubt; see the notes after the results.", "values": {"sites": {"Sn": {"isomer_shift_mm_per_s": 3.37, "quadrupole_splitting_mm_per_s": 1.12, "Vzz_1e21_V_per_m2": -13.2, "asymmetry": 0.36, "Vzz_axis": "at 46° to its shortest bond (to Se)"}}}, "structure": {"cell": {"a": 17.566, "b": 3.862, "c": 10.087, "beta": 122.13}, "sites": [["Zr", "4i", 0.1663, 0, 0.3127], ["Sn", "4i", 0.3691, 0, 0.1746], ["Se", "4i", 0.1737, 0, 0.0424], ["Se", "4i", 0.2036, 0, 0.6033], ["Se", "4i", 0.4517, 0, 0.7917]], "relaxed_in": "r²SCAN+rVV10", "starting_structure": "a calculated one from the Alexandria database"}, "ground_state": {"method": "r²SCAN+rVV10", "program": "dft", "energy_above_hull_meV_per_atom": 84, "magnetic_order": "none"}, "notes_on_the_results": {"notes": ["By Löwdin's projections, Sn's valence shell holds 1.83 s and 1.77 p electrons, of which the p orbital along the axis of Vzz holds 0.70 electrons, and the two across it 0.53 each on average. These counts move charge from anions to cations, so they compare only between sites with like neighbours, and to about 0.03 electron. In our tests an imbalance of under 0.2 electron followed the gradient poorly. In a few test crystals an s electron was worth about +3.6 mm/s of shift, and a p electron −0.4.", "The remaining notes are on the crystal's structure and ground state.", "The crystal lies 84 meV per atom above another structure of this formula, one built by analogy with a form of ZrSnS₃, in space group Pnma.", "At its size, the gap in r²SCAN+rVV10 is typically 20 to 40% too narrow, by our tests, and can be under half the real one."]}, "run_times": {"this_property": ["r²SCAN+rVV10 single point with electric field gradients (10 atoms, 144 k-points): 10 s on 16 vCPUs (AMD EPYC).", "r²SCAN+rVV10 single point (10 atoms, 144 k-points): 13 s on 16 vCPUs (AMD EPYC).", "Together these used 6.1 vCPU-minutes."]}}